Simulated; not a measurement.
{"step": "OCHCH2CO* → CHCH2CO* + O*", "face": "Ir(100)", "about": "Part of a network of reactions for the thermal atomic layer deposition of Ir on itself. The slab was cut from the crystal at rev-vdW-DF2's lattice (a = 3.859 Å), and is 7.7 Å thick, with its lowest 60% of atoms held. In rev-vdW-DF2 its surface energy is 22% above that of the lowest face that was tried, (111). In rev-vdW-DF2's tests of this slab with Cl, CO and an adatom, a finer k-mesh than the energies' moved an energy of adsorption by up to 0.009 eV (0.5%), a wider cell (where the site was the same) by 0.02 eV (0.9%), and more held layers by 0.06 eV (3.3%), where the percentages are of those energies' mean size. This face is as it was cut. A real clean Ir(100) takes on a denser, nearly hexagonal top layer, which many adsorbates undo, and which wasn't calculated.", "method": "Plane-wave PAW DFT in our DFT code. rev-vdW-DF2 made the structures and vibrations, from starts that learned potentials proposed, and r²SCAN+rVV10, optB88-vdW and RPBE are single points on those structures. optB88-vdW is close kin to rev-vdW-DF2, so their agreement shows little, and RPBE has no dispersion, so it binds large fragments too weakly. A star marks what is adsorbed. Each fragment is alone in its cell on a clean face, where a film that grows is crowded and rough. Energies are electronic, with no zero-point energy unless they say so. The slab is Ir80, with its lowest 48 atoms held, in a cell of 1.19 nm² by 25 Å, with a dipole correction. Its k-mesh is 2×2 shifted for structures and 3×3 shifted for energies, which are extrapolated from a Gaussian smearing of 0.2 eV. Each energy had a search for lower electronic states. rev-vdW-DF2's also tested for a magnet, and the other methods have spin only where it found one. Wavenumbers are with the slab held still, so by the reduced mass the stretch of a bond to one of its atoms is too low, by up to about half where that atom is much the lighter. Reactants and products are each at their lowest found, and apart, from runs that aren't among those timed here. Atoms count as bonded within 1.22 times the sum of their covalent radii plus 0.1 Å, and hollows of different stacking aren't told apart.", "search": "The learned potential PET-MAD began 18 scans and 40 guesses with the bonds half made, and refined the lowest, which it also tried at 24 other places. Another learned potential climbed from 32 copies of the lowest tops. DFT tried 2 of the lowest paths, and a lower one may exist. Moves between sites and conformers are taken to be faster than the step. One calculator jumped between all these structures, which is the likely cause of any warning on its trajectory's energy.", "known_errors": ["Against 15 barriers of small molecules on Ru, Rh, Ir and NiAl, derived from measurements (three are those of functionals that match molecular beams, one of them RPBE), the mean absolute error was 0.41 eV (46% of the mean size) in rev-vdW-DF2, 0.50 (55%) in r²SCAN+rVV10, 0.35 (39%) in optB88-vdW and 0.16 (18%) in RPBE. On average rev-vdW-DF2 put the 7 from the gas 0.56 eV (77%) too low, the 5 splittings on the surface 0.29 eV (31%) too low and the 3 recombinations 0.28 eV (22%) too high. In rev-vdW-DF2, 29 differences between them of over 0.2 eV (0.87 on average) were 58% off, and 86% had the right sign. So rev-vdW-DF2 missed our pass mark (0.2 eV and 25%, with differences under 50% off and 85% right in sign). RPBE met it. Trends between faces are barely tested. No measured case had a halogen, a precursor or a large ligand, or was on Mo or a silicide.", "A random 162 steps were searched again on PET-MAD alone, about three times as hard and from another seed. In rev-vdW-DF2 its top was over 0.1 eV lower (about 14% of a typical barrier) in 24, and that much higher in 11. Only 10 of the lower ones were converged saddles that lead to the products, and those were at most 0.5 eV lower.", "As a test of the program alone, VASP made r²SCAN+rVV10 single points on the same structures for 1099 steps of smaller fragments without spin. Its barriers differed from our DFT code's by a mean 0.004 eV (0.6% of their mean size), and by at most 0.03."], "outcome": "The top is a saddle that was converged on DFT's forces, with a negative curvature along its mode. DFT relaxations from its two sides gave the structures before and after it. Those could stop at 0.05 eV/Å, so either may be a shelf and no true minimum.", "top_above_the_reactants_eV": {"rev-vdW-DF2": 0.62, "r²SCAN+rVV10": 0.6, "optB88-vdW": 0.59, "RPBE": 0.72, "range": "0.13 eV, 21% of their mean size (0.03 eV without RPBE)"}, "reaction_energy_eV": {"rev-vdW-DF2": -0.18, "r²SCAN+rVV10": -0.22, "optB88-vdW": -0.2, "RPBE": -0.24, "range": "0.06 eV, 29% of their mean size (0.04 eV without RPBE)", "signs": "agree"}, "rates": {"about": "By transition-state theory, at kT/h over the highest in free energy of the top and the two sides, with no tunnelling, diffusion or count of equivalent paths. Where two fragments meet, a constant is per site, and is to be multiplied by both coverages. The adsorbate's atoms vibrate harmonically on a rigid slab, with imaginary modes and those under 50 cm⁻¹ raised to that, which understates the entropy of what is loosely bound.", "°C": [200, 300, 400], "forward": {"rev-vdW-DF2_zero_point_change_to_the_top_eV": -0.05, "rev-vdW-DF2_prefactor_over_the_top_at_300_°C_per_s": "4.7e+12", "log10_rate_constant_per_s": {"rev-vdW-DF2": [6.6, 7.7, 8.5], "r²SCAN+rVV10": [6.7, 7.8, 8.6], "optB88-vdW": [6.9, 7.9, 8.7], "RPBE": [5.5, 6.8, 7.7], "range": [1.4, 1.1, 1.0], "range_without_RPBE": [0.3, 0.2, 0.2]}}, "backward": {"rev-vdW-DF2_zero_point_change_to_the_top_eV": 0.01, "rev-vdW-DF2_prefactor_over_the_top_at_300_°C_per_s": "1.3e+12", "log10_rate_constant_per_s": {"rev-vdW-DF2": [3.5, 5.0, 6.1], "r²SCAN+rVV10": [3.3, 4.9, 5.9], "optB88-vdW": [3.6, 5.1, 6.1], "RPBE": [1.8, 3.6, 4.9], "range": [1.8, 1.5, 1.2], "range_without_RPBE": [0.3, 0.2, 0.2]}}}, "in_rev-vdW-DF2": {"apart": {"OCHCH2CO*": "O to 1 Ir (×2); C to 1 Ir (×2)", "CHCH2CO*": "C to 2 Ir; C to 1 Ir", "O*": "O to 2 Ir"}, "along_the_path": {"before": {"eV_against_the_top_on_the_structures_mesh": -0.6, "parting_C6–O8_Å": 1.43, "bonded": "O to 1 Ir; C to 1 Ir (×2); O to 2 Ir"}, "top": {"eV_against_the_top_on_the_structures_mesh": 0.0, "parting_C6–O8_Å": 2.06, "bonded": "O to 1 Ir; C to 1 Ir (×2); O to 2 Ir"}, "after": {"eV_against_the_top_on_the_structures_mesh": -0.35, "parting_C6–O8_Å": 3.08, "bonded": "O to 1 Ir; C to 1 Ir (×2); O to 2 Ir"}}, "at_the_top": {"bonds_to_the_slab_Å": {"O1–Ir(s)": [2.17], "C2–Ir(s)": [1.97], "C6–Ir(s)": [1.98], "O8–Ir(s)": [1.98, 2.02]}, "own_bonds_Å": {"O1–C2": 1.26, "C2–C3": 1.51, "C3–H4": 1.1, "C3–H5": 1.11, "C3–C6": 1.5, "C6–H7": 1.1}, "bader_charge_e": -0.91, "bader_charges_e": {"O1": -1.04, "C2": 0.68, "C3": 0.04, "H4": 0.08, "H5": 0.06, "C6": -0.06, "H7": 0.08, "O8": -0.77}, "work_function_eV": {"clean": 5.81, "with_it": 5.23}, "d_band_centre_of_the_bonded_atoms_when_clean_eV": -2.02, "largest_move_of_a_slab_atom_Å": 0.14, "wavenumbers_cm-1": "358i 114 168 202 277 348 358 379 470 505 592 625 793 894 960 1016 1097 1164 1255 1353 1425 2908 2957 3026", "structure_Å": "O1 0.00 0.00 2.08; C2 -0.21 -1.21 1.82; C3 -1.02 -2.08 2.75; H4 -0.40 -2.86 3.22; H5 -1.46 -1.46 3.56; C6 -2.13 -2.69 1.94; H7 -2.88 -3.22 2.53; O8 -1.29 -4.51 1.47; Ir(s) 0.16 0.80 0.07; Ir(s) 0.19 -1.94 0.04; Ir(s) -2.59 -2.00 0.14; Ir(s) -2.67 -4.78 0.07; Ir(s) 0.19 -4.70 0.11"}}, "run_times": ["a search for a fragment's poses with the learned potential PET-MAD (88 atoms): 959 s on 16 vCPUs (Intel Xeon).", "a search for a step's saddles with the learned potential PET-MAD (88 atoms): 423 s on 16 vCPUs (Intel Xeon).", "rev-vdW-DF2 search for a saddle and its ends in our DFT code, with the learned potential PET-MAD choosing the steps (88 atoms): 738 s on 16 vCPUs (AMD EPYC).", "rev-vdW-DF2 relaxation of a slab in our DFT code (80 atoms): 58 s on 16 vCPUs (Intel Xeon).", "rev-vdW-DF2 single point on a slab in our DFT code, with a search for lower electronic states, 3 runs (80 to 88 atoms): 29 to 641 s each on 16 vCPUs (AMD EPYC).", "r²SCAN+rVV10 single point on a slab in our DFT code, with a search for lower electronic states, 2 runs (80 to 88 atoms): 193 to 355 s each on 16 vCPUs (AMD EPYC).", "optB88-vdW single point on a slab in our DFT code, with a search for lower electronic states, 2 runs (80 to 88 atoms): 49 to 102 s each on 16 vCPUs (AMD EPYC, Intel Xeon).", "RPBE single point on a slab in our DFT code, with a search for lower electronic states, 2 runs (80 to 88 atoms): 56 to 233 s each on 16 vCPUs (AMD EPYC, Intel Xeon).", "searches for saddles and their ends with a learned potential, and not DFT (88 atoms): 11 s on one shared H100.", "rev-vdW-DF2 force constants of an adsorbate by finite differences in our DFT code, 2 runs (88 atoms): 629 to 778 s each on 16 vCPUs (AMD EPYC, Intel Xeon)."]}